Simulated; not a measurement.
{"material": "amorphous Sm₀.₆Ti₀.₄O₁.₇ on GaN", "family": "amorphous insulators on GaN and silicon carbide", "design": {"channel": "GaN", "host": "Sm", "guest": "Ti", "share": 0.4, "nitrogen": 0}, "what": "one cell of amorphous Sm₀.₆Ti₀.₄O₁.₇", "formula": "Sm22Ti15O63", "method": "Quenched from the melt with the learned potential PET-MAD, which also gave the vibrations, and relaxed with its cell in r²SCAN (our DFT code). The gap with vibrations is from one snapshot, so its difference from the gap at rest is noisy. A gap is at Γ. It passes over one filled level for every 20 anions, and up to as many empty ones that are spread over fewer than ten atoms. The optical permittivity is from r²SCAN in VASP.", "check_against_measurements": {"summary": "Barriers for holes were compared with 18 photoemission values from three groups, mostly of simple oxides on GaN. A change of insulator within one group's values was 0.63 eV off, against 1.03 eV for predicting no change, but among the metal oxides alone it was hardly better than predicting no change. Barriers for electrons failed the same check (1.6 eV off, no better than no change), and oxynitrides, the interface's own dipole and the other properties are unchecked.", "properties": {"barrier for holes": {"bar": "missed, with an error in a change of 0.63 eV, where 0.5 was allowed and predicting no change gives 1.03", "least_change_taken_as_resolved": "0.65 eV"}}, "failed": {"barrier for electrons": "an error in a change of 1.63 eV, against a bar of 0.50 and 1.60 for predicting no change"}}, "known_limit": "Against 12 measured cases on GaN and SiC, ten of this method's conduction edges were within about 0.8 eV, as often high as low. MgO's was about 3 eV too low, and that of an oxide of Al and Ti 1.5 eV too high. So a change in the barrier for electrons between insulators was no better than predicting none. Where our DFT code holds a lanthanide's 4f shell in the core, it uses pslibrary's PAW files with an added f projector. That projector was set by agreement with VASP, so a repeat in VASP isn't wholly independent.", "caveats": ["The learned potential treated Sm as Y. DFT has Sm with its 4f shell in the core, so the edges leave out any 4f levels.", "By our own rule, a cell is partly crystallised if its cations' strongest Bragg peak is over half a perfect crystal's. Glassy ones have 0.15 to 0.4 of it, and some lie between.", "The hybrid's gaps of these glasses can miss those of real films by about 2 eV either way. Silica's is 9.9 eV against a measured 8.9 (Afanas'ev and Stesmans, 2000), and MgO's barriers on GaN are 2.3 eV for holes and 0.1 for electrons, against a measured 1.2 and 2.8 (Supardan and colleagues, 2019)."], "quench_ps": 14.7, "partly_crystallised": false, "density_g_cm3": 5.851, "optical_permittivity_zz": 4.282, "gap_ev": {"r2scan": 3.674, "hse06": 4.691, "dielectric_dependent_pbe0": 5.301, "dielectric_dependent_pbe0_with_vibrations": 5.253}, "cations": {"Sm": {"anions_around": 7.0, "median_bond_angstrom": 2.399}, "Ti": {"anions_around": 5.133, "median_bond_angstrom": 1.893}}, "largest_force_left_ev_angstrom": 0.05, "structure_from_learned_potential": {"lattice_angstrom": [[11.064, 0.0, 0.0], [0.0, 11.064, 0.0], [0.0, 0.0, 11.064]], "sites_fractional": [["Sm", 0.5078, 0.6528, 0.721], ["Sm", 0.5296, 0.8893, 0.92], ["Sm", 0.6191, 0.4119, 0.9492], ["Ti", 0.3409, 0.665, 0.0178], ["Ti", 0.2615, 0.9978, 0.9883], ["O", 0.3846, 0.4851, 0.7892], ["O", 0.1947, 0.5964, 0.99], ["Sm", 0.7339, 0.4011, 0.2592], ["O", 0.6638, 0.7836, 0.8234], ["O", 0.813, 0.017, 0.525], ["O", 0.9622, 0.9251, 0.1391], ["O", 0.0619, 0.4935, 0.3645], ["O", 0.3273, 0.239, 0.7442], ["Sm", 0.4764, 0.1063, 0.728], ["O", 0.9442, 0.7278, 0.4853], ["O", 0.5561, 0.0448, 0.5321], ["O", 0.3565, 0.2345, 0.4678], ["O", 0.4197, 0.9782, 0.0771], ["Ti", 0.6206, 0.6054, 0.4658], ["O", 0.7192, 0.05, 0.1348], ["Ti", 0.7999, 0.1686, 0.8065], ["O", 0.1436, 0.9555, 0.8727], ["Sm", 0.7063, 0.0428, 0.3526], ["O", 0.5139, 0.7107, 0.3866], ["Sm", 0.1516, 0.1478, 0.7668], ["O", 0.4948, 0.8795, 0.7077], ["Ti", 0.7843, 0.6805, 0.841], ["Sm", 0.0598, 0.7827, 0.9669], ["O", 0.9421, 0.317, 0.4746], ["O", 0.3173, 0.968, 0.4079], ["O", 0.6615, 0.7076, 0.5839], ["O", 0.2387, 0.8199, 0.0454], ["O", 0.1224, 0.8623, 0.5844], ["O", 0.9967, 0.6719, 0.1468], ["O", 0.0806, 0.964, 0.3576], ["Ti", 0.7032, 0.3033, 0.5577], ["Sm", 0.2815, 0.8565, 0.729], ["O", 0.1624, 0.3666, 0.0781], ["O", 0.755, 0.5909, 0.3462], ["O", 0.0098, 0.5734, 0.6466], ["Sm", 0.0004, 0.7911, 0.3111], ["O", 0.7685, 0.8478, 0.2699], ["O", 0.0146, 0.1782, 0.0989], ["O", 0.6021, 0.3273, 0.1394], ["O", 0.4178, 0.7117, 0.1564], ["Sm", 0.1852, 0.5414, 0.7436], ["Sm", 0.6109, 0.6897, 0.2115], ["Ti", 0.0197, 0.0679, 0.217], ["O", 0.2375, 0.4618, 0.5593], ["O", 0.6999, 0.246, 0.4033], ["Sm", 0.1494, 0.3316, 0.4383], ["O", 0.7255, 0.4614, 0.5368], ["O", 0.6404, 0.8261, 0.071], ["Sm", 0.9114, 0.5269, 0.4817], ["O", 0.3719, 0.9998, 0.8591], ["O", 0.8475, 0.7576, 0.9857], ["O", 0.515, 0.0831, 0.2955], ["O", 0.5045, 0.2463, 0.9232], ["O", 0.8695, 0.7785, 0.726], ["Ti", 0.172, 0.9915, 0.5009], ["Ti", 0.8717, 0.5813, 0.0707], ["Ti", 0.2015, 0.2164, 0.1406], ["O", 0.5754, 0.2746, 0.6528], ["O", 0.1964, 0.0316, 0.1515], ["O", 0.1407, 0.2031, 0.2924], ["O", 0.4091, 0.7315, 0.8856], ["Sm", 0.1349, 0.531, 0.192], ["Ti", 0.7822, 0.8995, 0.1152], ["Sm", 0.5316, 0.1455, 0.1002], ["Ti", 0.0055, 0.7391, 0.642], ["O", 0.8985, 0.1181, 0.3283], ["O", 0.0759, 0.132, 0.5546], ["O", 0.117, 0.7294, 0.7832], ["O", 0.7066, 0.5532, 0.0922], ["O", 0.9551, 0.1477, 0.8399], ["O", 0.779, 0.2956, 0.9068], ["O", 0.2289, 0.1647, 0.9662], ["O", 0.4921, 0.5337, 0.5472], ["O", 0.3182, 0.6878, 0.633], ["Sm", 0.9842, 0.3301, 0.9647], ["Sm", 0.3126, 0.8726, 0.2288], ["Sm", 0.3219, 0.3434, 0.9218], ["Ti", 0.9182, 0.1526, 0.4965], ["O", 0.5519, 0.4884, 0.2979], ["O", 0.1978, 0.7218, 0.3101], ["O", 0.6759, 0.0472, 0.8044], ["O", 0.1272, 0.3569, 0.8244], ["O", 0.4268, 0.4932, 0.0497], ["O", 0.9144, 0.4365, 0.1405], ["Sm", 0.3246, 0.6205, 0.4453], ["Sm", 0.6885, 0.898, 0.648], ["O", 0.6718, 0.5557, 0.8195], ["Sm", 0.4026, 0.3701, 0.6175], ["O", 0.3058, 0.4665, 0.291], ["Ti", 0.4383, 0.417, 0.2012], ["Ti", 0.4306, 0.0911, 0.4345], ["O", 0.9103, 0.5439, 0.9184], ["O", 0.2797, 0.0337, 0.6302], ["O", 0.8212, 0.2199, 0.6458], ["O", 0.3679, 0.2604, 0.1566]]}, "structure_after_r2scan": {"lattice_angstrom": [[11.047, -0.315, 0.331], [-0.315, 11.571, -0.123], [0.331, -0.123, 11.197]], "sites_fractional": [["Sm", 0.5162, 0.6482, 0.7188], ["Sm", 0.5353, 0.9003, 0.9167], ["Sm", 0.639, 0.4046, 0.9555], ["Ti", 0.2957, 0.7031, 0.991], ["Ti", 0.2583, 0.0067, 0.9799], ["O", 0.394, 0.4865, 0.7826], ["O", 0.208, 0.5712, 0.971], ["Sm", 0.7452, 0.4063, 0.2696], ["O", 0.6617, 0.7747, 0.8276], ["O", 0.8037, 0.0168, 0.5287], ["O", 0.9394, 0.9269, 0.1401], ["O", 0.057, 0.4763, 0.3516], ["O", 0.3472, 0.2397, 0.7441], ["Sm", 0.5051, 0.1214, 0.7291], ["O", 0.9398, 0.7358, 0.5114], ["O", 0.5379, 0.0727, 0.5255], ["O", 0.3485, 0.2419, 0.4604], ["O", 0.3988, 0.9736, 0.0718], ["Ti", 0.6306, 0.6136, 0.4443], ["O", 0.7051, 0.0405, 0.1359], ["Ti", 0.8085, 0.1657, 0.8108], ["O", 0.146, 0.9676, 0.8613], ["Sm", 0.6864, 0.049, 0.3612], ["O", 0.5214, 0.6988, 0.3674], ["Sm", 0.1626, 0.1469, 0.7575], ["O", 0.5196, 0.8914, 0.6995], ["Ti", 0.7804, 0.682, 0.8636], ["Sm", 0.02, 0.8167, 0.9496], ["O", 0.9351, 0.3079, 0.4913], ["O", 0.3059, 0.9692, 0.3983], ["O", 0.6728, 0.7089, 0.5674], ["O", 0.2027, 0.8272, 0.0308], ["O", 0.1302, 0.8576, 0.5861], ["O", 0.9984, 0.6804, 0.1513], ["O", 0.0766, 0.9396, 0.3501], ["Ti", 0.7306, 0.3089, 0.5498], ["Sm", 0.2975, 0.8649, 0.7146], ["O", 0.1703, 0.3574, 0.0923], ["O", 0.786, 0.6096, 0.3402], ["O", 0.023, 0.5828, 0.6479], ["Sm", 0.9325, 0.7877, 0.3176], ["O", 0.7474, 0.8622, 0.2856], ["O", 0.0124, 0.1693, 0.109], ["O", 0.6107, 0.3172, 0.1527], ["O", 0.3608, 0.6967, 0.1335], ["Sm", 0.1899, 0.5428, 0.7522], ["Sm", 0.5554, 0.6544, 0.1721], ["Ti", 0.0153, 0.0565, 0.2177], ["O", 0.2407, 0.4584, 0.5623], ["O", 0.7093, 0.2447, 0.4047], ["Sm", 0.1549, 0.3326, 0.429], ["O", 0.7326, 0.4574, 0.5004], ["O", 0.6068, 0.8242, 0.0868], ["Sm", 0.9237, 0.5359, 0.4849], ["O", 0.379, 0.0078, 0.8522], ["O", 0.8177, 0.7653, 0.0108], ["O", 0.5004, 0.0949, 0.2987], ["O", 0.5141, 0.2484, 0.9239], ["O", 0.8898, 0.7826, 0.7618], ["Ti", 0.1612, 0.9822, 0.4944], ["Ti", 0.8827, 0.5862, 0.0754], ["Ti", 0.1995, 0.2115, 0.1428], ["O", 0.5965, 0.2949, 0.6478], ["O", 0.1799, 0.0294, 0.1414], ["O", 0.1414, 0.1857, 0.2947], ["O", 0.4023, 0.7478, 0.8708], ["Sm", 0.1585, 0.5465, 0.1928], ["Ti", 0.7538, 0.8943, 0.1284], ["Sm", 0.5292, 0.1407, 0.1004], ["Ti", 0.0175, 0.739, 0.6559], ["O", 0.9018, 0.1062, 0.3381], ["O", 0.0678, 0.1148, 0.5512], ["O", 0.1297, 0.737, 0.7881], ["O", 0.716, 0.5502, 0.093], ["O", 0.9592, 0.1395, 0.8414], ["O", 0.7955, 0.2916, 0.9094], ["O", 0.2334, 0.1649, 0.9671], ["O", 0.506, 0.5409, 0.5396], ["O", 0.3303, 0.6865, 0.6361], ["Sm", 0.9962, 0.3116, 0.9779], ["Sm", 0.2679, 0.8701, 0.2293], ["Sm", 0.3301, 0.3512, 0.9243], ["Ti", 0.9164, 0.1447, 0.5025], ["O", 0.5623, 0.4837, 0.3033], ["O", 0.2012, 0.7034, 0.3254], ["O", 0.6849, 0.0465, 0.8241], ["O", 0.1388, 0.3501, 0.8286], ["O", 0.4592, 0.4759, 0.0748], ["O", 0.9195, 0.4432, 0.1234], ["Sm", 0.3291, 0.6167, 0.448], ["Sm", 0.7183, 0.8823, 0.6555], ["O", 0.6825, 0.5566, 0.8259], ["Sm", 0.4149, 0.3715, 0.6067], ["O", 0.3127, 0.4559, 0.2984], ["Ti", 0.4494, 0.3961, 0.2125], ["Ti", 0.41, 0.0995, 0.4394], ["O", 0.9232, 0.593, 0.918], ["O", 0.2791, 0.0404, 0.6088], ["O", 0.8158, 0.2069, 0.6525], ["O", 0.3669, 0.2531, 0.1603]]}, "run_times": ["r²SCAN and HSE06 on the channel's crystal in our DFT code (4 atoms): 11 s on 16 vCPUs (Intel Xeon).", "melt, quench and vibrations of the glass with PET-MAD, 6 runs (100 atoms): 1,470 to 1,981 s each on 4 vCPUs (AMD EPYC).", "r²SCAN relaxation of the glass in our DFT code, 6 runs (100 atoms): 334 to 703 s each on 16 vCPUs (Intel Xeon).", "levels of the glass in our DFT code, once with HSE06 and twice with dielectric-dependent PBE0, 6 runs (100 atoms): 313 to 449 s each on 16 vCPUs (AMD EPYC, Intel Xeon).", "melt and quench of the insulator on the channel with PET-MAD, 10 runs (285 atoms): 716 to 1,649 s each on 16 vCPUs (AMD EPYC, Intel Xeon).", "r²SCAN relaxation of the stack in our DFT code, 10 runs (375 atoms): 560 to 1,437 s each on 16 vCPUs (AMD EPYC, Intel Xeon)."]}